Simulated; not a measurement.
{"material": "In₀.₂₅Ga₀.₇₅As/Ge on Ge(110)", "family": "junctions between semiconductors of different families", "design": {"substrate": "Ge", "face": "110", "first": "In0.25Ga0.75As", "second": "Ge"}, "junction": "In₀.₂₅Ga₀.₇₅As/Ge on Ge(110)", "substrate": "Ge", "face": "110", "method": "VASP. Each layer is strained to the substrate's lattice and relaxed in r²SCAN+rVV10. Its band edges are HSE06's, plus the shift that spin–orbit coupling gives the valence edge in r²SCAN. A superlattice of the two, relaxed in r²SCAN, lines them up. An alloy's conduction edge is the centre of its lowest unfolded valley. Its valence edge comes from the centre of its cell's three top levels, split again by the standard three-band formula, with its parents' calculated splitting under this strain and the cell's own strength of spin–orbit coupling.", "check_against_measurements": {"summary": "Against 14 measured junctions between families, the barrier for holes missed by 0.38 eV on average and by up to 0.75. Ten have germanium or its tin alloy as one side, six of them from one laboratory, and all ten steps came out too large in size. Only two join a III–V to a II–VI, and both came out about 0.2 eV too small. The other two, with silicon and copper chloride, came out 0.6 eV too small, and silicon-rich layers were left out of these rules after that was seen. Ten were measured on (001), where the offset depends on the interface's make-up, and all were calculated on (110). Barriers for electrons missed by 0.34 on average, their changes were no better than predicting none, and the gaps weren't scored.", "properties": {"barrier for holes": {"bar": "missed, with values 0.38 eV off on average against a bar of 0.34, though its error in a change is 0.17 where predicting no change has 0.49", "least_change_taken_as_resolved": "0.65 eV"}}, "failed": {"barrier for electrons": "an error in a change of 0.34 eV, against a bar of 0.17 and 0.33 for predicting no change"}}, "limits": "The atoms are at rest and the interfaces abrupt. Each layer is taken as coherent and uniform, whether or not it could be grown so. This method's gaps are mostly too small, by up to about 0.3 eV in cubic III–V compounds, 0.5 in cubic II–VI ones and 0.9 in ZnO, so it can close a narrow gap that is really open. Real interfaces between families mix and dope each other, which is left out. Against the centre of the top levels in cells of 256 atoms, in r²SCAN without spin–orbit coupling, an alloy's valence edge was mostly within 0.04 eV, but up to 0.12 too low in alloys of very unlike anions, whose highest, partly localised level lay up to 0.18 above it. The small cell also mixes the valleys, so the conduction edge can lie 0.3 eV above the cell's lowest level, and is then uncertain by about 0.1.", "definition": "A barrier is the step in energy that a carrier meets in passing from the first layer into the second, as the mean of the superlattice's two interfaces. For electrons it is the second layer's conduction edge less the first's, and for holes the first layer's valence edge less the second's.", "barriers_eV": {"HSE06": {"electrons": 0.169, "holes": -0.422}, "HSE06 with spin–orbit coupling": {"electrons": 0.169, "holes": -0.43}}, "alignment_as_calculated": "of type II, with electrons in the first layer and holes in the second, whose edges lie 0.55 eV apart (within the method's error of touching), though its smaller barrier is near enough to zero for the method's error to change the type", "first_layer": {"material": "In0.25Ga0.75As", "cell": "one special quasirandom structure of 32 atoms", "unstrained_a_by_Vegards_law_A": 5.76, "mean_strain_in_plane_percent": -1.91, "strain_along_growth_axis_percent": 1.26, "mean_tensile_stress_in_plane_GPa": -2.9, "mean_bond_lengths_A": {"Ga–As": 2.44, "In–As": 2.58}, "band_gap_eV": {"HSE06": 1.065, "HSE06 with spin–orbit coupling": 0.977}, "HSE06_valleys_above_conduction_edge_eV": {"Γ": [0.0], "L": [0.69, 0.69, 0.38, 0.39], "X": [0.88, 0.88, 0.6], "Δ": [0.9, 0.9, 0.63]}, "splitting_of_top_two_valence_bands_from_its_parents_under_this_strain_eV": 0.119, "small_cells_own_highest_level_above_the_valence_edge_eV": 0.01, "structure_before_relaxing": {"cell_A": [[7.99, 0.0, 0.0], [0.0, 11.3, 0.0], [0.0, 0.0, 8.241]], "symbols": ["In", "As", "In", "As", "Ga", "As", "Ga", "As", "Ga", "As", "In", "As", "Ga", "As", "Ga", "As", "Ga", "As", "In", "As", "Ga", "As", "Ga", "As", "Ga", "As", "Ga", "As", "Ga", "As", "Ga", "As"], "positions_A": [[0.0, 0.0, 1.03], [0.0, 1.412, 3.09], [1.998, 2.825, 3.09], [1.998, 4.238, 1.03], [0.0, 0.0, 5.15], [0.0, 1.412, 7.211], [1.998, 2.825, 7.211], [1.998, 4.238, 5.15], [0.0, 5.65, 1.03], [0.0, 7.062, 3.09], [1.998, 8.475, 3.09], [1.998, 9.888, 1.03], [0.0, 5.65, 5.15], [0.0, 7.062, 7.211], [1.998, 8.475, 7.211], [1.998, 9.888, 5.15], [3.995, 0.0, 1.03], [3.995, 1.412, 3.09], [5.993, 2.825, 3.09], [5.993, 4.238, 1.03], [3.995, 0.0, 5.15], [3.995, 1.412, 7.211], [5.993, 2.825, 7.211], [5.993, 4.238, 5.15], [3.995, 5.65, 1.03], [3.995, 7.062, 3.09], [5.993, 8.475, 3.09], [5.993, 9.888, 1.03], [3.995, 5.65, 5.15], [3.995, 7.062, 7.211], [5.993, 8.475, 7.211], [5.993, 9.888, 5.15]]}, "structure_after_relaxing": {"cell_A": [[7.99, 0.0, 0.0], [0.0, 11.3, 0.0], [0.0, 0.0, 8.248]], "symbols": ["In", "As", "In", "As", "Ga", "As", "Ga", "As", "Ga", "As", "In", "As", "Ga", "As", "Ga", "As", "Ga", "As", "In", "As", "Ga", "As", "Ga", "As", "Ga", "As", "Ga", "As", "Ga", "As", "Ga", "As"], "positions_A": [[-0.024, 0.006, 0.98], [-0.0, 1.308, 3.199], [2.023, 2.868, 3.107], [1.998, 4.303, 0.935], [-0.021, -0.015, 5.216], [-0.01, 1.512, 7.121], [2.02, 2.867, 7.197], [2.01, 4.331, 5.246], [-0.012, 5.686, 0.98], [-0.084, 6.966, 3.092], [2.009, 8.479, 3.114], [2.084, 9.853, 0.923], [-0.013, 5.692, 5.203], [0.001, 7.098, 7.217], [2.012, 8.469, 7.203], [1.996, 9.932, 5.27], [4.018, -0.023, 0.977], [3.995, 1.218, 3.086], [5.967, 2.869, 3.108], [5.993, 4.283, 0.924], [4.014, -0.016, 5.202], [4.013, 1.423, 7.215], [5.976, 2.868, 7.199], [5.979, 4.311, 5.26], [4.007, 5.684, 0.977], [4.077, 6.943, 3.099], [5.977, 8.445, 3.112], [5.907, 9.762, 1.026], [4.007, 5.694, 5.2], [3.995, 7.076, 7.202], [5.979, 8.466, 7.207], [5.992, 9.843, 5.173]]}}, "second_layer": {"material": "Ge", "cell": "four atoms", "unstrained_a_by_Vegards_law_A": 5.65, "mean_strain_in_plane_percent": 0.0, "strain_along_growth_axis_percent": -0.0, "mean_tensile_stress_in_plane_GPa": -0.1, "mean_bond_lengths_A": {"Ge–Ge": 2.447}, "band_gap_eV": {"HSE06": 0.812, "HSE06 with spin–orbit coupling": 0.716}, "HSE06_valleys_above_conduction_edge_eV": {"L": [-0.0, -0.0, 0.0, 0.0], "Γ": [0.09], "Δ": [0.24, 0.24, 0.24], "X": [0.44, 0.44, 0.44]}, "r2SCAN_splitting_of_top_two_valence_bands_eV": 0.0, "structure_before_relaxing": {"cell_A": [[3.995, 0.0, 0.0], [0.0, 5.65, 0.0], [0.0, 0.0, 3.995]], "symbols": ["Ge", "Ge", "Ge", "Ge"], "positions_A": [[0.0, 0.0, 0.999], [0.0, 1.412, 2.996], [1.998, 2.825, 2.996], [1.998, 4.238, 0.999]]}, "structure_after_relaxing": {"cell_A": [[3.995, 0.0, 0.0], [0.0, 5.65, 0.0], [0.0, 0.0, 3.995]], "symbols": ["Ge", "Ge", "Ge", "Ge"], "positions_A": [[0.0, 0.0, 0.999], [0.0, 1.412, 2.996], [1.998, 2.825, 2.996], [1.998, 4.238, 0.999]]}}, "superlattice_before_relaxing": {"cell_A": [[7.99, 0.0, 0.0], [0.0, 11.3, 0.0], [0.0, 0.0, 32.477]], "symbols": ["In", "As", "In", "As", "Ga", "As", "Ga", "As", "Ga", "As", "In", "As", "Ga", "As", "Ga", "As", "Ga", "As", "In", "As", "Ga", "As", "Ga", "As", "Ga", "As", "Ga", "As", "Ga", "As", "Ga", "As", "In", "As", "In", "As", "Ga", "As", "Ga", "As", "Ga", "As", "In", "As", "Ga", "As", "Ga", "As", "Ga", "As", "In", "As", "Ga", "As", "Ga", "As", "Ga", "As", "Ga", "As", "Ga", "As", "Ga", "As", "Ge", "Ge", "Ge", "Ge", "Ge", "Ge", "Ge", "Ge", "Ge", "Ge", "Ge", "Ge", "Ge", "Ge", "Ge", "Ge", "Ge", "Ge", "Ge", "Ge", "Ge", "Ge", "Ge", "Ge", "Ge", "Ge", "Ge", "Ge", "Ge", "Ge", "Ge", "Ge", "Ge", "Ge", "Ge", "Ge", "Ge", "Ge", "Ge", "Ge", "Ge", "Ge", "Ge", "Ge", "Ge", "Ge", "Ge", "Ge", "Ge", "Ge", "Ge", "Ge", "Ge", "Ge", "Ge", "Ge", "Ge", "Ge", "Ge", "Ge", "Ge", "Ge", "Ge", "Ge"], "positions_A": [[7.966, 0.006, 0.98], [7.99, 1.308, 3.199], [2.023, 2.868, 3.107], [1.998, 4.303, 0.935], [7.969, 11.285, 5.216], [7.981, 1.512, 7.121], [2.02, 2.867, 7.197], [2.01, 4.331, 5.246], [7.978, 5.686, 0.98], [7.906, 6.966, 3.092], [2.009, 8.479, 3.114], [2.084, 9.853, 0.923], [7.977, 5.692, 5.203], [0.001, 7.098, 7.217], [2.012, 8.469, 7.203], [1.996, 9.932, 5.27], [4.018, 11.277, 0.977], [3.995, 1.218, 3.086], [5.967, 2.869, 3.108], [5.993, 4.283, 0.924], [4.014, 11.284, 5.202], [4.013, 1.423, 7.215], [5.976, 2.868, 7.199], [5.979, 4.311, 5.26], [4.007, 5.684, 0.977], [4.077, 6.943, 3.099], [5.977, 8.445, 3.112], [5.907, 9.762, 1.026], [4.007, 5.694, 5.2], [3.995, 7.076, 7.202], [5.979, 8.466, 7.207], [5.992, 9.843, 5.173], [7.966, 0.006, 9.228], [7.99, 1.308, 11.448], [2.023, 2.868, 11.355], [1.998, 4.303, 9.183], [7.969, 11.285, 13.464], [7.981, 1.512, 15.369], [2.02, 2.867, 15.445], [2.01, 4.331, 13.495], [7.978, 5.686, 9.229], [7.906, 6.966, 11.34], [2.009, 8.479, 11.362], [2.084, 9.853, 9.172], [7.977, 5.692, 13.452], [0.001, 7.098, 15.465], [2.012, 8.469, 15.451], [1.996, 9.932, 13.518], [4.018, 11.277, 9.225], [3.995, 1.218, 11.334], [5.967, 2.869, 11.356], [5.993, 4.283, 9.172], [4.014, 11.284, 13.451], [4.013, 1.423, 15.463], [5.976, 2.868, 15.447], [5.979, 4.311, 13.508], [4.007, 5.684, 9.225], [4.077, 6.943, 11.347], [5.977, 8.445, 11.36], [5.907, 9.762, 9.274], [4.007, 5.694, 13.448], [3.995, 7.076, 15.45], [5.979, 8.466, 15.456], [5.992, 9.843, 13.422], [7.99, 0.0, 17.495], [7.99, 1.412, 19.493], [1.998, 2.825, 19.493], [1.998, 4.238, 17.495], [7.99, 0.0, 21.49], [7.99, 1.412, 23.488], [1.998, 2.825, 23.488], [1.998, 4.238, 21.49], [7.99, 0.0, 25.486], [7.99, 1.412, 27.483], [1.998, 2.825, 27.483], [1.998, 4.238, 25.486], [7.99, 0.0, 29.481], [7.99, 1.412, 31.478], [1.998, 2.825, 31.478], [1.998, 4.238, 29.481], [7.99, 5.65, 17.495], [7.99, 7.062, 19.493], [1.998, 8.475, 19.493], [1.998, 9.888, 17.495], [7.99, 5.65, 21.49], [7.99, 7.062, 23.488], [1.998, 8.475, 23.488], [1.998, 9.888, 21.49], [7.99, 5.65, 25.486], [7.99, 7.062, 27.483], [1.998, 8.475, 27.483], [1.998, 9.888, 25.486], [7.99, 5.65, 29.481], [7.99, 7.062, 31.478], [1.998, 8.475, 31.478], [1.998, 9.888, 29.481], [3.995, 0.0, 17.495], [3.995, 1.412, 19.493], [5.993, 2.825, 19.493], [5.993, 4.238, 17.495], [3.995, 0.0, 21.49], [3.995, 1.412, 23.488], [5.993, 2.825, 23.488], [5.993, 4.238, 21.49], [3.995, 0.0, 25.486], [3.995, 1.412, 27.483], [5.993, 2.825, 27.483], [5.993, 4.238, 25.486], [3.995, 0.0, 29.481], [3.995, 1.412, 31.478], [5.993, 2.825, 31.478], [5.993, 4.238, 29.481], [3.995, 5.65, 17.495], [3.995, 7.062, 19.493], [5.993, 8.475, 19.493], [5.993, 9.888, 17.495], [3.995, 5.65, 21.49], [3.995, 7.062, 23.488], [5.993, 8.475, 23.488], [5.993, 9.888, 21.49], [3.995, 5.65, 25.486], [3.995, 7.062, 27.483], [5.993, 8.475, 27.483], [5.993, 9.888, 25.486], [3.995, 5.65, 29.481], [3.995, 7.062, 31.478], [5.993, 8.475, 31.478], [5.993, 9.888, 29.481]]}, "superlattice_after_relaxing": {"cell_A": [[7.99, 0.0, 0.0], [0.0, 11.3, 0.0], [0.0, 0.0, 32.477]], "symbols": ["In", "As", "In", "As", "Ga", "As", "Ga", "As", "Ga", "As", "In", "As", "Ga", "As", "Ga", "As", "Ga", "As", "In", "As", "Ga", "As", "Ga", "As", "Ga", "As", "Ga", "As", "Ga", "As", "Ga", "As", "In", "As", "In", "As", "Ga", "As", "Ga", "As", "Ga", "As", "In", "As", "Ga", "As", "Ga", "As", "Ga", "As", "In", "As", "Ga", "As", "Ga", "As", "Ga", "As", "Ga", "As", "Ga", "As", "Ga", "As", "Ge", "Ge", "Ge", "Ge", "Ge", "Ge", "Ge", "Ge", "Ge", "Ge", "Ge", "Ge", "Ge", "Ge", "Ge", "Ge", "Ge", "Ge", "Ge", "Ge", "Ge", "Ge", "Ge", "Ge", "Ge", "Ge", "Ge", "Ge", "Ge", "Ge", "Ge", "Ge", "Ge", "Ge", "Ge", "Ge", "Ge", "Ge", "Ge", "Ge", "Ge", "Ge", "Ge", "Ge", "Ge", "Ge", "Ge", "Ge", "Ge", "Ge", "Ge", "Ge", "Ge", "Ge", "Ge", "Ge", "Ge", "Ge", "Ge", "Ge", "Ge", "Ge", "Ge", "Ge"], "positions_A": [[7.962, -0.02, 0.979], [7.992, 1.207, 3.244], [2.024, 2.767, 3.124], [1.998, 4.266, 0.979], [7.969, 11.191, 5.261], [7.979, 1.413, 7.168], [2.018, 2.769, 7.215], [2.01, 4.233, 5.266], [7.978, 5.67, 0.994], [7.907, 6.869, 3.142], [2.009, 8.384, 3.125], [2.085, 9.804, 0.942], [7.976, 5.594, 5.241], [-0.001, 7.003, 7.244], [2.009, 8.375, 7.221], [1.996, 9.836, 5.285], [4.03, 11.244, 0.989], [3.995, 1.118, 3.132], [5.969, 2.766, 3.115], [5.995, 4.24, 0.948], [4.013, 11.191, 5.241], [4.011, 1.329, 7.243], [5.975, 2.771, 7.215], [5.978, 4.211, 5.272], [4.01, 5.668, 0.984], [4.076, 6.846, 3.146], [5.977, 8.34, 3.153], [5.914, 9.706, 1.086], [4.006, 5.599, 5.241], [3.994, 6.984, 7.238], [5.98, 8.373, 7.226], [5.99, 9.753, 5.2], [7.965, -0.081, 9.286], [7.99, 1.228, 11.508], [2.025, 2.784, 11.372], [1.996, 4.206, 9.196], [7.965, 11.171, 13.505], [7.98, 1.371, 15.451], [1.997, 2.8, 15.495], [2.003, 4.236, 13.519], [7.976, 5.588, 9.247], [7.905, 6.868, 11.349], [2.01, 8.376, 11.374], [2.081, 9.76, 9.191], [7.973, 5.595, 13.454], [-0.002, 7.045, 15.443], [1.994, 8.462, 15.538], [1.995, 9.825, 13.528], [4.017, 11.181, 9.245], [3.993, 1.131, 11.344], [5.964, 2.783, 11.379], [5.992, 4.184, 9.189], [4.012, 11.175, 13.439], [4.002, 1.373, 15.409], [5.991, 2.801, 15.533], [5.984, 4.203, 13.548], [4.007, 5.583, 9.253], [4.077, 6.835, 11.376], [5.974, 8.339, 11.353], [5.908, 9.671, 9.286], [4.009, 5.6, 13.489], [3.995, 7.056, 15.462], [5.993, 8.467, 15.486], [5.988, 9.736, 13.393], [7.989, 0.042, 17.508], [7.988, 1.515, 19.465], [1.997, 2.924, 19.48], [1.997, 4.262, 17.443], [7.989, 0.088, 21.454], [7.989, 1.507, 23.449], [1.998, 2.919, 23.472], [1.998, 4.329, 21.476], [7.99, 0.093, 25.441], [7.991, 1.5, 27.435], [1.998, 2.913, 27.465], [1.999, 4.332, 25.471], [7.995, 0.114, 29.444], [7.985, 1.544, 31.416], [2.024, 2.892, 31.425], [2.01, 4.34, 29.453], [7.991, 5.678, 17.485], [7.991, 7.158, 19.449], [1.997, 8.573, 19.483], [1.994, 9.934, 17.463], [7.989, 5.742, 21.454], [7.991, 7.154, 23.459], [1.998, 8.566, 23.473], [1.997, 9.976, 21.479], [7.991, 5.746, 25.465], [7.994, 7.158, 27.469], [1.996, 8.58, 27.464], [1.997, 9.984, 25.463], [7.996, 5.747, 29.472], [7.994, 7.11, 31.505], [2.015, 8.488, 31.387], [2.001, 9.997, 29.461], [3.993, 0.041, 17.481], [3.995, 1.511, 19.452], [5.991, 2.925, 19.487], [5.99, 4.273, 17.46], [3.995, 0.088, 21.452], [3.996, 1.503, 23.457], [5.992, 2.92, 23.472], [5.991, 4.33, 21.48], [3.997, 0.092, 25.461], [3.998, 1.503, 27.464], [5.996, 2.914, 27.457], [5.993, 4.333, 25.466], [3.996, 0.111, 29.481], [4.013, 1.455, 31.532], [5.975, 2.902, 31.384], [5.985, 4.356, 29.431], [3.991, 5.679, 17.494], [3.992, 7.158, 19.453], [5.991, 8.572, 19.459], [5.993, 9.936, 17.428], [3.995, 5.742, 21.454], [3.995, 7.154, 23.455], [5.992, 8.566, 23.473], [5.992, 9.972, 21.468], [3.996, 5.749, 25.457], [3.995, 7.174, 27.449], [5.998, 8.578, 27.489], [5.995, 9.979, 25.475], [3.994, 5.755, 29.433], [3.998, 7.083, 31.474], [5.982, 8.488, 31.44], [5.995, 10.001, 29.498]]}, "run_times": ["r²SCAN+rVV10 relaxation of a strained layer in VASP, 2 runs (4 to 32 atoms): 65 to 1,478 s each on 16 vCPUs (Intel Xeon).", "r²SCAN and HSE06 levels of a strained layer in VASP, 2 runs (4 to 32 atoms): 246 to 1,535 s each on 16 vCPUs (Intel Xeon).", "r²SCAN levels of a strained layer, without and with spin–orbit coupling, in VASP, 2 runs (4 to 32 atoms): 62 to 667 s each on 16 vCPUs (Intel Xeon).", "r²SCAN relaxation of the superlattice in VASP (128 atoms): 2,763 s on 60 vCPUs (Intel Xeon)."]}